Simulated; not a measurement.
{"formula": "C13H11ClCuN3", "space_group": "Cmc2_1", "property": "effective masses", "method": {"name": "r²SCAN+rVV10 without spin–orbit coupling or phonons, as the bare bands' conductivity masses, averaged over each edge's carriers at 300 K", "program": "The DFT code and BoltzTraP2 26.3.1"}, "notes": ["A carrier's mass is the harmonic mean over directions.", "The distance to the next band is the least at one k-point, among the states within 0.1 eV of the edge.", "Values are capped at 50 mₑ. A heavier mass is only rough, and the interpolation's noise can make it far too light.", "Coordinates of k are in the reciprocal axes of the conventional cell.", "The remaining notes are on the crystal's structure and ground state.", "r²SCAN binds monovalent Cu in halides too weakly against divalent Cu and the metal, by 0.3 to 0.5 eV for each Cu atom in our tests against measurement. So it makes the real CuCl, CuBr and CuI unstable, and halides with less Cu too stable.", "r²SCAN+rVV10 puts Cu's and Ag's filled d levels too high, so such a compound's gap is typically 0.6 to 1.1 eV too narrow, and can close."], "caution": "Some of these results are doubtful; see the notes after them.", "structure": {"cell": {"a": 13.833, "b": 11.519, "c": 7.121}, "sites": [["Cu", "4a", 0, 0.1105, 0.0022], ["C", "4a", 0, 0.4906, 0.2332], ["C", "8b", 0.0852, 0.3202, 0.1176], ["C", "8b", 0.0874, 0.4351, 0.196], ["C", "8b", 0.1724, 0.263, 0.0785], ["C", "8b", 0.1789, 0.4867, 0.2321], ["C", "8b", 0.2371, 0.0699, 0.6915], ["C", "8b", 0.2392, 0.1837, 0.6115], ["N", "4a", 0, 0.2661, 0.0797], ["N", "8b", 0.1537, 0.2384, 0.5751], ["H", "4a", 0, 0.4219, 0.7903], ["H", "8b", 0.0964, 0.1861, 0.5489], ["H", "8b", 0.157, 0.3093, 0.4917], ["H", "8b", 0.1699, 0.1766, 0.0172], ["H", "8b", 0.1676, 0.0297, 0.7197], ["H", "8b", 0.1805, 0.4268, 0.7925], ["Cl", "4a", 0, 0.054, 0.3749]], "relaxed_in": "r²SCAN+rVV10", "starting_structure": "a measured one from the Crystallography Open Database"}, "values": {"electron_mass_mₑ": 9.2, "electron_masses_by_direction_mₑ": {"along c": 3.3, "along a": "over 50", "along b": "over 50"}, "electron_density_of_states_mass_mₑ": 9.3, "effective_density_of_conduction_states_at_300_K_per_cm3": 7.2e+20, "conduction_bottom_at": "near k = (0.5, 0, 0)", "distance_to_the_next_conduction_band_eV": 0.16, "hole_mass_mₑ": 9.6, "hole_masses_by_direction_mₑ": {"along c": 3.6, "along a": 46, "along b": "over 50"}, "hole_density_of_states_mass_mₑ": 11, "effective_density_of_valence_states_at_300_K_per_cm3": 9.6e+20, "valence_top_at": "zone-boundary point k = (1, 0, 0)", "distance_to_the_next_valence_band_eV": 0.15}, "ground_state": {"method": "r²SCAN+rVV10", "program": "dft", "energy_above_hull_meV_per_atom": 166, "magnetic_order": "none"}, "notes_on_the_results": {"notes": ["Electrons, whose edge lies at a point near k = (0.5, 0, 0): 3.30 mₑ along c, 57 along a and 240 along b, with a harmonic mean of 9.23. Their density-of-states mass, with all bands and valleys, is 9.33 mₑ. At the edge's own wavevector, the next band lies 0.42 eV higher. Among the states within 0.1 eV of the edge, that vertical distance falls to about 0.16 eV.", "The valence band comes within 0.02 eV of its top at a point near k = (0.5, 0, 0) too.", "Holes, whose edge lies at the zone-boundary point k = (1, 0, 0): 3.59 mₑ along c, 46.5 along a and 72 along b, with a harmonic mean of 9.56. Their band comes within 0.02 eV of that edge at a point near k = (0.5, 0, 0), where the gap counts as direct. Their density-of-states mass, with all bands and valleys, is 11.4 mₑ. At the edge's own wavevector, the next band lies 0.31 eV lower. Among the states within 0.1 eV of the edge, that vertical distance falls to about 0.15 eV.", "HSE06 puts the conduction bottom near k = (0.34, 0.04, 0), so the electrons' masses may differ from these.", "The remaining notes are on the crystal's structure and ground state.", "Its volume ends 5% smaller than in the measured structure from which it began. The calculation leaves out thermal and zero-point expansion."], "on_the_method": {"known_error": "We have no test on bands as narrow as its electrons' and holes', whose masses depend strongly on the functional, and whose real carriers often hop as small polarons."}}, "run_times": {"this_property": ["r²SCAN+rVV10 single point with band energies, 6 runs (58 atoms, 16 k-points): from 13 s (bands at 2 k-points) to 2.0 min (bands at 320 k-points) on 16 vCPUs (AMD EPYC), summing to 6.6 min.", "BoltzTraP2, band interpolation and Boltzmann transport (58 atoms, 5 bands, 246 irreducible k-points): 3 s on 4 vCPUs (AMD EPYC).", "Together these used 1.8 vCPU-hours."]}}